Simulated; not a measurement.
{"formula": "CH3NH3AsO2·H2O", "space_group": "P2_1", "property": "Seebeck coefficient against doping and temperature", "of": {"carriers": "electrons"}, "method": {"name": "Boltzmann equation at a constant relaxation time, on r²SCAN's bands with spin–orbit coupling and without rVV10", "program": "The DFT code and BoltzTraP2 26.3.1", "known_error": "In our only tests with gaps over 1 eV in r²SCAN, on three oxides and TiCoSb, whose gaps reach 2.2 eV, it fell short of all 14 measured coefficients, typically by a third. Our checks add no k-points between the lines that a note describes, so a value can occasionally be off by several times what they show, above all where many bands cross near an edge, as in a supercell."}, "notes": ["Each mass is that of one parabolic band with as many electrons and the same conductivity or Seebeck coefficient.", "While one sign of carrier conducts, the coefficient depends on how the relaxation time changes with energy, and not on its length. The second set of values has scattering in proportion to the density of states, which in doped crystals missed measurements by more, nearly always falling short, and sometimes had the wrong sign.", "Doping only moves the Fermi level in the static crystal's bands, which is crude at 10²¹ per cm³. Phonon drag and polarons are left out, and whether the crystal can be so doped or so heated isn't calculated.", "The remaining notes are on the crystal's structure and ground state.", "The gap in r²SCAN+rVV10 is typically 20 to 30% too narrow, by our tests."], "caution": "Some of these results are doubtful; see the notes after them.", "values": {"net_doping_per_cm3": [1e+18, 1e+19, 1e+20, 1e+21], "seebeck_coefficient_microvolt_per_K": {"300 K": [-639, -441, -246, -69], "600 K": [-714, -516, -319, -136], "900 K": [-757, -559, -361, -169]}, "seebeck_coefficient_with_scattering_by_density_of_states_microvolt_per_K": {"300 K": [-592, -395, -214, -57], "600 K": [-681, -483, -287, -96], "900 K": [-722, -523, -326, -133]}, "seebeck_coefficient_by_axis_microvolt_per_K": {"best conducting": {"300 K": [-649, -451, -255, -74], "600 K": [-725, -526, -329, -146], "900 K": [-767, -569, -371, -178]}, "second": {"300 K": [-621, -423, -232, -53], "600 K": [-682, -484, -286, -83], "900 K": [-710, -511, -312, -110]}, "third": {"300 K": [-568, -370, -173, 28], "600 K": [-619, -421, -221, -13], "900 K": [-653, -455, -256, -52]}}, "conductivity_over_relaxation_time_1e18_per_ohm_m_s": {"300 K": [0.013, 0.13, 1.2, 11], "600 K": [0.011, 0.11, 1.1, 10], "900 K": [0.01, 0.1, 1.0, 9.6]}, "conductivity_over_relaxation_time_by_axis_1e18_per_ohm_m_s": {"best conducting": {"300 K": [0.028, 0.28, 2.8, 26], "600 K": [0.027, 0.27, 2.7, 27], "900 K": [0.026, 0.26, 2.6, 25]}, "second": {"300 K": [0.0076, 0.075, 0.71, 5.6], "600 K": [0.0057, 0.057, 0.55, 4.3], "900 K": [0.0043, 0.043, 0.42, 3.2]}, "third": {"300 K": [0.0021, 0.021, 0.18, 0.45], "600 K": [0.00099, 0.0098, 0.09, 0.37], "900 K": [0.00056, 0.0056, 0.052, 0.28]}}, "fermi_level_above_the_conduction_band_bottom_eV": {"300 K": [-0.13, -0.07, 0.0, 0.11], "600 K": [-0.31, -0.19, -0.07, 0.09], "900 K": [-0.51, -0.33, -0.15, 0.06]}, "conductivity_mass_in_electron_masses": {"300 K": [2.2, 2.2, 2.3, 2.6], "600 K": [2.5, 2.5, 2.5, 2.7], "900 K": [2.7, 2.7, 2.8, 2.9]}, "seebeck_mass_in_electron_masses": {"300 K": [3.1, 3.1, 3.1, 2.4], "600 K": [2.8, 2.8, 2.8, 2.6], "900 K": [2.6, 2.6, 2.6, 2.4]}, "highest_power_factor_over_relaxation_time_1e10_W_per_m_K2_s": {"300 K": 8.9, "600 K": 19, "900 K": 28}, "doping_at_that_power_factor_per_cm3": {"300 K": 3e+20, "600 K": 8e+20, "900 K": 1e+21}, "seebeck_coefficient_at_that_power_factor_microvolt_per_K": {"300 K": -168, "600 K": -151, "900 K": -169}, "gap_of_these_bands_eV": 4.26}, "structure": {"cell": {"a": 5.411, "b": 4.652, "c": 10.226, "beta": 94.47}, "sites": [["C", "2a", 0.0411, 0, 0.1603], ["H", "2a", 0.1102, 1.0002, 0.3623], ["H", "2a", 0.1212, 0.4986, 0.9097], ["H", "2a", 0.149, 0.1939, 0.1462], ["H", "2a", 0.1491, 0.6806, 0.6899], ["H", "2a", 0.1453, 0.3096, 0.6904], ["H", "2a", 0.1549, 0.8116, 0.145], ["H", "2a", 0.4206, 0.0025, 0.85], ["H", "2a", 0.4989, 0.8283, 0.9804], ["As", "2a", 0.4371, 0.4883, 0.395], ["O", "2a", 0.3004, 0.9944, 0.6877], ["O", "2a", 0.4349, 0.1094, 0.4431], ["O", "2a", 0.4859, 0.5156, 0.0635], ["N", "2a", 0.0415, 0.4964, 0.7048]], "relaxed_in": "r²SCAN+rVV10", "starting_structure": "a measured one from the Crystallography Open Database"}, "ground_state": {"method": "r²SCAN+rVV10", "program": "dft", "energy_above_hull_meV_per_atom": 66, "magnetic_order": "none"}, "notes_on_the_results": {"notes": ["The bands have a gap of 4.26 eV, against a gap of 4.28 eV without spin–orbit coupling.", "Within 0.3 eV of their bottom, the conduction bands have minima at a point near k = (0.17, 0, 0.17) (2 valleys, in one spin–orbit branch), at the zone-boundary point k = (0, 0, 0.5) (one valley, in one spin–orbit branch, 0.02 eV higher) and at a point near k = (0, 0.35, 0.36) (2 valleys, 0.21 eV higher). Here k is in the reciprocal axes of the conventional cell. Valleys with a barrier of under 15 meV between them count as one. Where the coupling parts the spins, a valley that is named for a point may lie beside it. Where two bands cross, the interpolation can make the crossing look like a valley.", "The sums count the calculated bands' states within 1.2 eV of the band edges, with BoltzTraP2's limit on the Fermi function's argument (fd._FD_XMAX) set to 60. For the second set, our script finds the mean squared velocity at each energy in bins of 0.005 meV, on up to eight randomly shifted k-meshes.", "BoltzTraP2 interpolated the bands from 562 k-points that symmetry leaves distinct, and misses further points near the edges by about 1 meV. The crystal's lattice planes lie up to 10.2 Å apart, so each k-point near a band edge was put on a line of 12 across the zone, at right angles to those planes. As a check, the sums were repeated with lines of half as many, and with a Fourier series that is smoother from one line to the next, each time with other random shifts. That changes the given tables of Seebeck coefficients and conductivities by 2% or less, with a coefficient's size taken as at least 86 μV/K and at most 500.", "The values without an axis are for grains of all orientations side by side. In so low a symmetry the axes are the conductivity's principal ones, which are found anew at each doping and temperature. It can conduct under 5% as well along the third as it does at best, so the coefficient there is of little use.", "The highest power factor is sought among the dopings of 10¹⁷ to 10²¹ per cm³ that give the coefficient the carriers' own sign, and leave the Fermi level within 0.5 eV of the gap. At 900 K it is still rising at one of those limits."]}, "run_times": {"this_property": ["r²SCAN single point (28 atoms, 40 k-points): 12 s on 4 vCPUs (AMD EPYC).", "r²SCAN single point (28 atoms, 168 k-points): 11 s on 16 vCPUs (AMD EPYC).", "r²SCAN single point with band energies, 3 runs (28 atoms, 40 k-points): from 8 s (bands at 33 k-points) to 13 s (bands at 85 k-points) on 16 vCPUs (AMD EPYC), summing to 33 s.", "r²SCAN+SOC single point with band energies, 2 runs (28 atoms, 40 k-points): 35 s (bands at 52 k-points) and 2.7 min (bands at 244 k-points) on 16 vCPUs (Intel Xeon).", "r²SCAN+SOC single point with band energies, 2 runs (28 atoms, 40 k-points, bands at 156 k-points): 2.3 to 2.7 min each on 16 vCPUs (Intel Xeon).", "BoltzTraP2, band interpolation and Boltzmann transport, 3 runs (28 atoms, 12 bands): from 17 s (286 irreducible k-points) to 39 s (562 irreducible k-points) on 4 vCPUs (AMD EPYC), summing to 74 s.", "BoltzTraP2, band interpolation and search for valleys (28 atoms, 12 bands, 256 irreducible k-points): 2 s on 4 vCPUs (Intel Xeon).", "Together these used 2.5 vCPU-hours."]}}